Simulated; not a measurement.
{"formula": "Ra4NiRe2O12", "space_group": "R-3m", "property": "band gap", "method": {"name": "HSE06, without phonons or spin–orbit coupling, but for the values that name the coupling", "program": "dft", "known_error": "In our tests on 44 magnetic insulators of 3d metals, HSE06 missed the measured gap, mostly an edge of absorption, by 0.7 eV on average, and was usually too wide."}, "notes": ["Excitations within a partly filled d shell can absorb light far below this gap.", "That is with the moments along c, and is only an estimate, since a magnet's band edges may be other states in the two methods.", "Coordinates of k are in the reciprocal axes of the conventional cell.", "The remaining notes are on the crystal's structure and ground state.", "Nearly all the compounds of Ra from which the hull is built are copies of like elements' compounds, so a missing competing phase is likelier than usual.", "r²SCAN+U can choose the wrong magnetic order, or give one to a crystal that really has none."], "caution": "The crystal's structure or ground state is in some doubt; see the notes after the results.", "structure": {"cell": {"a": 5.805, "c": 28.34}, "sites": [["Ra", "6c", 0, 0, 0.1303], ["Ra", "6c", 0, 0, 0.292], ["Ni", "3a", 0, 0, 0], ["Re", "6c", 0, 0, 0.4179], ["O", "18h", 0.1529, 0.8471, 0.4527], ["O", "18h", 0.1565, 0.8435, 0.6231]], "relaxed_in": "r²SCAN+U (U = 2.4 eV on Ni)", "starting_structure": "a guess, made by putting other elements into another crystal's structure, with its cell estimated from like compounds, by learned potentials and a fit to DFT's volumes"}, "values": {"band_gap_eV": 3.39, "gap_type": "direct", "valence_top_at": "zone-boundary point k = (0.5, 0, 0.5)", "conduction_bottom_at": "zone-boundary point k = (0.5, 0, 0.5)", "least_direct_gap_eV": 3.39, "band_gap_with_spin_orbit_eV": 3.31, "sizes_of_the_largest_moments_within_atomic_spheres_μB": {"Ni": 1.76}}, "ground_state": {"method": "r²SCAN+U", "program": "dft", "energy_above_hull_meV_per_atom": 0, "band_gap_eV": 2.48, "band_gap_with_spin_orbit_eV": 2.4, "magnetic_order": "ferromagnetic", "kind_of_order_is_decided_in_this_method": false}, "notes_on_the_results": {"notes": ["Both edges belong to the majority spin.", "The gap with spin–orbit coupling is HSE06's, less the 0.08 eV that the coupling takes from the gap in r²SCAN+U on this structure.", "The remaining notes are on the crystal's structure and ground state.", "The magnetic order is undecided, since the lowest states are too close to rank with confidence."]}, "run_times": {"this_property": ["HSE06 single point with band energies (19 atoms, 25 k-points, bands at 4 k-points, spin-polarised): 53 s on 32 vCPUs (Intel Xeon)."]}}